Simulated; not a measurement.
{"formula": "Ag2W2O7", "space_group": "P-1", "property": "refractive index and optical absorption", "method": {"name": "r²SCAN by independent particles, moved to HSE06's gap, without excitons, local fields, phonons or spin–orbit coupling", "program": "dft", "known_error": "In our tests on 54 crystals with direct gaps over 1.2 eV, it missed the refractive index measured below the gap by 3% on average, while Abbe numbers were about a quarter too high, and absorption near the edge was often only half the measured."}, "notes": ["If p, d or f levels of W form a band edge, spin–orbit coupling mixes them, which can brighten a weak or forbidden transition, though not one that parity forbids, and can shrink the spread between polarisations.", "The onsets share the error of HSE06's gap. In our tests on 25 oxides of early transition metals to which it gave 2 to 4 eV, HSE06 missed the measured gap, mostly an edge of absorption, by 0.4 eV on average, and was usually too wide.", "The remaining notes are on the crystal's structure and ground state.", "r²SCAN puts Cu's and Ag's filled d levels too high, so such a compound's gap is typically 0.8 to 1.5 eV too narrow, and can close."], "caution": "The crystal's structure or ground state is in some doubt; see the notes after the results.", "values": {"refractive_index_at_long_wavelengths": 2.23, "electronic_permittivity": 4.98, "refractive_index_at_589_nm": 2.33, "refractive_index_at_589_nm_by_polarisation": {"at 37° from a": 2.25, "at 31° from b": 2.32, "at 5° from c": 2.41}, "birefringence_at_long_wavelengths": 0.117, "birefringence_at_589_nm": 0.158, "abbe_number": 16, "onset_of_direct_absorption_at_1_per_μm_eV": 3.13, "onset_above_band_gap_eV": 0.27, "onset_of_direct_absorption_at_10_per_μm_eV": 3.65, "direct_absorption_at_589_nm_per_μm": 0, "efficiency_of_an_ideal_solar_cell_0.5_μm_thick_by_direct_absorption_percent": 3.2}, "structure": {"cell": {"a": 6.014, "b": 7.084, "c": 7.605, "alpha": 72.55, "beta": 85.53, "gamma": 76.52}, "sites": [["Ag", "2i", 0.2212, 0.2132, 0.2452], ["Ag", "2i", 0.2237, 0.835, 0.539], ["W", "2i", 0.2321, 0.2465, 0.7239], ["W", "2i", 0.2254, 0.7906, 0.046], ["O", "2i", 0.0733, 0.7865, 0.2954], ["O", "2i", 0.1075, 0.1426, 1.0018], ["O", "2i", 0.1654, 0.5052, 0.6983], ["O", "2i", 0.2771, 0.5361, 0.0686], ["O", "2i", 0.2987, 0.9016, 0.8046], ["O", "2i", 0.3424, 0.2271, 0.5051], ["O", "2i", 0.482, 0.816, 0.1536]], "relaxed_in": "r²SCAN", "starting_structure": "a measured one from the Crystallography Open Database"}, "ground_state": {"method": "r²SCAN", "program": "dft", "energy_above_hull_meV_per_atom": 0, "magnetic_order": "none"}, "notes_on_the_results": {"notes": ["Every transition is moved up by 1.07 eV, which makes the least direct gap 2.94 eV, as in HSE06. The band gap in HSE06 is 2.86 eV, and without phonons nothing is absorbed between the two.", "The transition across r²SCAN's least direct gap, at Γ, is forbidden or nearly so: its Kane energy 2|p|²/m is under 0.01 eV. The first transition at that point whose mean Kane energy is 1 eV or more lies 2.36 eV higher.", "Some polarisation reaches 1 per μm at 3.08 eV, and at 3.43 eV all of them do, a spread of 0.36 eV. The first polarisation lies at 51° from c and the last at 44° from a, 69° apart.", "Up to 10 eV, the mean ε₂, smoothed, has peaks of 2.0 at 3.8 eV and 6.2 at 6.4 eV.", "Sunlight (AM1.5G) offers 2.6 mA/cm² above the band gap of 2.86 eV, of which a film 500 nm thick on a mirror, with no reflection at its front, absorbs 1.4 by direct transitions. With only the radiative loss of a perfect absorber with that gap, a film's efficiency would be 3.2%.", "The remaining notes are on the crystal's structure and ground state.", "The crystal's relaxation moved far from the starting structure."]}, "run_times": {"this_property": ["HSE06 single point with band energies (22 atoms, 36 k-points, bands at 1 k-point): 48 s on 16 vCPUs (AMD EPYC).", "r²SCAN single point with independent-particle optics, 2 runs (22 atoms, 60 k-points): 15 s (1 k-point for the optics, 52 empty bands) and 4.2 min (85 empty bands) on 16 vCPUs (AMD EPYC).", "Together these used 85 vCPU-minutes."]}}